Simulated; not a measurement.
{"formula": "Pd2GeO6", "space_group": "Pnnm", "property": "band gap under pressure", "method": {"name": "r²SCAN, from cells of slightly less and more volume with the shape and atoms relaxed, at 0 K", "program": "dft", "known_error": "In our tests of r²SCAN on nine mostly stiff crystals without moments, the gap's dE/d ln V was on average 1.0 eV from the measured one and its dE/dP 7 meV per GPa, though a soft crystal's error per GPa can be many times that."}, "caution": "The crystal's structure or ground state is in some doubt; see the notes after the results.", "values": {"gap_slope_with_pressure_meV_per_GPa": 21.3, "gap_slope_with_log_volume_eV": -3.54, "least_direct_gap_slope_with_log_volume_eV": -4.02, "hydrostatic_bulk_modulus_GPa": 167}, "structure": {"cell": {"a": 4.321, "b": 5.057, "c": 8.546}, "sites": [["Pd", "4e", 0, 0, 0.1779], ["Ge", "2c", 0, 0.5, 0], ["O", "4g", 0.2214, 0.1767, 0], ["O", "8h", 0.2482, 0.6688, 0.1539]], "relaxed_in": "r²SCAN", "starting_structure": "a calculated one from the Open Quantum Materials Database"}, "ground_state": {"method": "r²SCAN", "program": "dft", "energy_above_hull_meV_per_atom": 47, "band_gap_eV": 0.53, "magnetic_order": "none"}, "notes_on_the_results": {"notes": ["With 2% less and more volume (steps of 0.02 in ln V), and the shape and atoms relaxed, the pressure changes by +3.49 and −3.18 GPa, which is a bulk modulus of 167 GPa. Each 1% of volume changes a by 0.72%, b by 0.16% and c by 0.11%.", "The r²SCAN gap changes by +70 meV when squeezed and by −72 meV when stretched, so dE/d ln V is −3.54 eV and dE/dP is 21.3 meV per GPa.", "The least direct gap changes by +80 meV when squeezed and by −81 meV when stretched, so its dE/d ln V is −4.02 eV and its dE/dP is 24.1 meV per GPa.", "The remaining notes are on the crystal's structure and ground state.", "In our tests on compounds of Rh, Ir, Pd, Pt or Au with oxygen or a halogen, so narrow a gap in r²SCAN was typically 45 to 65% narrower than HSE06's, which may itself be too wide."]}, "run_times": {"this_property": ["r²SCAN relaxation in a fixed cell, 6 runs (18 atoms, 180 k-points): from 10 s (1 step) to 27 s (5 steps) on 16 vCPUs (Intel Xeon), summing to 1.9 min.", "r²SCAN single point with band energies, 3 runs (18 atoms, 120 k-points, bands at 62 k-points): 4 to 12 s each on 16 vCPUs, summing to 21 s.", "Together these used 37 vCPU-minutes."]}}